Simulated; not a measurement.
{"formula": "Rb3IrO2", "space_group": "Pnnm", "property": "effective masses", "method": {"name": "r²SCAN+rVV10 without spin–orbit coupling or phonons, as the bare bands' conductivity masses, averaged over each edge's carriers at 300 K", "program": "The DFT code and BoltzTraP2 26.3.1"}, "notes": ["A carrier's mass is the harmonic mean over directions.", "The distance to the next band is the least at one k-point, among the states within 0.1 eV of the edge.", "Spin–orbit coupling on its heavy atoms can change the masses markedly.", "The moments are held in their order, which a real crystal may have lost at 300 K. Another order, even of nearly the same energy, can halve or double a heavy mass.", "Values are capped at 50 mₑ. A heavier mass is only rough, and the interpolation's noise can make it far too light.", "The remaining notes are on the crystal's structure and ground state.", "Without a U, the gap in r²SCAN+rVV10 of a compound with moments on an open d shell can be several times too narrow.", "With spin–orbit coupling a gap in r²SCAN+rVV10 is usually too narrow, so it needn't be nearer the real one than the gap without.", "The magnetic orders were compared without spin–orbit coupling, which is strong on Ir, and can change which is lowest.", "r²SCAN+rVV10 can choose the wrong magnetic order, or give one to a crystal that really has none."], "caution": "Some of these results are doubtful; see the notes after them.", "values": {"electron_mass_mₑ": 10, "electron_masses_by_direction_mₑ": {"along b": 4.2, "along c": 35, "along a": 38}, "electron_density_of_states_mass_mₑ": 13, "effective_density_of_conduction_states_at_300_K_per_cm3": 1.2e+21, "distance_to_the_next_conduction_band_of_its_spin_eV": 0.0, "hole_mass_mₑ": "over 50", "hole_masses_by_direction_mₑ": {"along b": 43, "along a": "over 50", "along c": "over 50"}, "hole_density_of_states_mass_mₑ": 27, "effective_density_of_valence_states_at_300_K_per_cm3": 3.5e+21, "distance_to_the_next_valence_band_of_its_spin_eV": 0.0}, "structure": {"cell": {"a": 5.937, "b": 10.889, "c": 4.587}, "sites": [["Rb", "2a", 0, 0, 0], ["Rb", "4g", 0.3987, 0.2353, 0], ["Ir", "2c", 0, 0.5, 0], ["O", "4g", 0.2428, 0.6117, 0]], "relaxed_in": "r²SCAN+rVV10", "starting_structure": "a calculated one from the Alexandria database"}, "ground_state": {"method": "r²SCAN+rVV10", "program": "dft", "energy_above_hull_meV_per_atom": 75, "magnetic_order": "antiferromagnetic"}, "notes_on_the_results": {"notes": ["Holes: 43.3 mₑ along b, 56 along a and 1100 along c, with a harmonic mean of 72. Their density-of-states mass, with all bands and valleys, is 26.9 mₑ. At the edge's own wavevector, the next band of its spin lies 0.05 eV lower. Among the states within 0.1 eV of the edge, that vertical distance falls to zero.", "The magnetic cell is twice as large as the crystal's primitive cell. That folds the bands, so the next band can be the same one, brought from another wavevector.", "The remaining notes are on the crystal's structure and ground state.", "Another structure of this formula, one built by analogy with a form of Rb₃CoO₂, in space group Pnma, lies 50 meV per atom below the crystal."], "on_the_method": {"known_error": "We have no test on magnets or on bands as narrow as its electrons' and holes', whose masses depend strongly on the functional, and whose real carriers often hop as small polarons."}}, "run_times": {"this_property": ["r²SCAN+rVV10 single point with band energies, 7 runs (24 atoms, 72 k-points, spin-polarised): from 18 s (bands at 24 k-points) to 2.6 min (bands at 147 k-points) on 16 vCPUs, summing to 10 min.", "BoltzTraP2, band interpolation and Boltzmann transport (24 atoms, 24 bands, 406 irreducible k-points): 15 s on 4 vCPUs (AMD EPYC).", "Together these used 2.8 vCPU-hours."]}}